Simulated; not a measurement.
{"formula": "PdPtSi", "space_group": "Pnma", "property": "relaxed structure and formation energy", "method": {"name": "r²SCAN", "program": "our DFT code", "known_error": "On alloys and other crystals with few anions or none in our tests, it missed measured formation enthalpies by 0.05 eV per atom and volumes by 1.5% on average. Its competing phases and elements may have used any of our builds. Put on one zero, their energies agreed within 0.13 meV per atom in nine of ten, but about one magnetic run in fifty ended in another state."}, "notes": ["A learned potential took the relaxation's first steps, and DFT finished it. No distortion of lower symmetry was looked for, except any that an order of spins or orbitals brings, so the crystal may be unstable against one.", "The values with spin–orbit coupling rest on a further run, with no atom moved. All the others leave it out. In our tests on six compounds, our DFT code and VASP differed by 0.01 eV per atom on average in the coupling's effect on the formation energy.", "The hull is built from a list of measured and predicted phases of these elements, in the same method. Most of those were relaxed by a learned potential and then loosely by DFT, which in a few left the potential's cell as it was.", "In our tests the cohesive energies of 22 transition metals missed by 0.4 eV per atom on average, and a compound carries its elements' errors in proportion.", "The states at the Fermi level are averaged over about 0.1 eV.", "The formation energy is relative to fcc Pd (ferromagnetic in r²SCAN, unlike the real metal; the moments lower that metal by about 10 meV per Pd atom), fcc Pt and diamond Si."], "structure": {"cell": {"a": 6.424, "b": 3.751, "c": 7.224}, "sites": [["Pd", "4c", 0.029, 0.25, 0.1544], ["Pt", "4c", 0.1401, 0.25, 0.5747], ["Si", "4c", 0.2576, 0.25, 0.8812]], "relaxed_in": "r²SCAN", "before_relaxation": {"source": "a guess, made by putting other elements into another crystal's structure, and relaxing or resizing it with learned potentials", "space_group": "Pnma", "cell": {"a": 6.312, "b": 3.804, "c": 7.258}, "sites": [["Pd", "4c", 0.0304, 0.25, 0.1595], ["Pt", "4c", 0.1416, 0.25, 0.5713], ["Si", "4c", 0.2535, 0.25, 0.8808]]}}, "values": {"formation_energy_eV_per_atom": -0.748, "energy_above_hull_meV_per_atom": 0, "cohesive_energy_eV_per_atom": 5.56, "band_gap_eV": 0.0, "states_at_fermi_level_per_eV_per_atom": 0.18, "unenhanced_sommerfeld_coefficient_mJ_per_K2_per_mol_of_atoms": 0.42, "density_g_per_cm3": 12.58, "volume_Å3_per_atom": 14.51, "magnetic_order": "none", "formation_energy_with_spin_orbit_eV_per_atom": -0.728, "band_gap_with_spin_orbit_eV": 0.0, "states_at_fermi_level_with_spin_orbit_per_eV_per_atom": 0.18, "dimensions_of_bonding": 3, "is_polar": false, "nearest_neighbours_Å": {"Pt–Si": 2.34, "Pd–Si": 2.46}, "neighbours": {"Pd": "5 Si (1 at 2.46, 2 at 2.64 and 2 at 2.84 Å), 6 Pt at 2.89 to 3.12 Å and 2 Pd at 2.94 Å", "Pt": "4 Si (1 at 2.34, 2 at 2.43 and 1 at 2.48 Å), 2 Pt at 2.81 Å and 6 Pd at 2.89 to 3.12 Å [distorted cuboctahedron]", "Si": "4 Pt (1 at 2.34, 2 at 2.43 and 1 at 2.48 Å) and 5 Pd (1 at 2.46, 2 at 2.64 and 2 at 2.84 Å)"}, "shortest_distances_of_other_pairs_Å": {"Si–Si": 3.73}, "lowest_mixture_of_other_formulas": [{"formula": "Pd2Si", "space_group": "P-62m", "share_of_atoms": 0.5, "formation_energy_eV_per_atom": -0.683, "structure_is_from": "the Materials Project"}, {"formula": "Pt2Si", "space_group": "I4/mmm", "share_of_atoms": 0.5, "formation_energy_eV_per_atom": -0.769, "structure_is_from": "the Materials Project"}], "energy_above_that_mixture_meV_per_atom": -22}, "notes_on_the_results": {"notes": ["Another structure of this formula, one built by analogy with a form of NiPdSi, in space group P-62m, lies 13 meV per atom above the crystal.", "The relaxed crystal is itself among the listed phases, one built by analogy with a form of ScPtSi.", "No lower state came from starting with parallel spins.", "Its electrons could fill whole bands, but these overlap the next by at least 0.82 eV."]}, "run_times": {"relaxation_and_ground_state": ["The learned potential PET-MAD, first guess at the structure, which DFT may not use (12 atoms): 16 s on 4 vCPUs (AMD EPYC).", "Our DFT code, r²SCAN single point, 5 runs (12 atoms): from 12 s (200 k-points, light settings) to 24 s (500 k-points) on 4 vCPUs (AMD EPYC), summing to 85 s.", "Our DFT code, r²SCAN relaxation, 2 runs (12 atoms): 15 s (224 k-points, 6 steps) and 17 s (500 k-points, 4 steps) on 16 vCPUs (AMD EPYC).", "Our DFT code, r²SCAN single point with band energies (12 atoms, 270 k-points, bands at 246 k-points): 14 s on 16 vCPUs (AMD EPYC).", "Our DFT code, r²SCAN single point with density of states (12 atoms, 108 k-points, 864-point k-mesh for the density of states): 10 s on 16 vCPUs (AMD EPYC).", "Our DFT code, r²SCAN+SOC single point with density of states (12 atoms, 108 k-points, 864-point k-mesh for the density of states): 33 s on 16 vCPUs (AMD EPYC).", "Together these used 30 vCPU-minutes."]}}